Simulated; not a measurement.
{"series": "Core levels of the products of the adsorption of Hf(MeCp)2Me(OMe) on Ru(0001)", "what_changes": "how the surface is ended", "about": "These values are gathered from the members' own records, and the series may have further members that aren't given here. A pair of members is compared in the methods that have both. The methods disagree on it if two put it in opposite orders, each by more than any stated margin, and it's otherwise too close to tell if one is within that margin. Signs are counted likewise. A percentage is null where the mean size is within the margin. Agreement between methods doesn't show that they're right.", "quantities": [{"quantity": "Hf 4f7/2 binding energy from the Fermi level, in eV", "methods_and_checks": ["Plane-wave PAW DFT in VASP 6.6.1, as the difference of total energies with and without a core hole, corrected on a surface for the hole's periodic images. Each functional takes the same structure, which r²SCAN+rVV10 in our DFT code relaxed, mostly from a learned potential's proposal. Each element's binding energies are tied to one measured line, so the functionals' agreement on their size shows little, and it's their changes between members that test them. The runs have a frozen core, and on our test molecules r²SCAN's 2p shifts of Al, Si, P and S were on average 6 to 7% larger than all-electron PySCF's, by up to 0.6 eV, and some metals' were off by as large a share or more. A small shift whose initial- and final-state parts nearly cancel can be off by a larger one. A member with unlike atoms of an element gives the sort that its note names. Unless the quantity names an element, that atom can be of another element from one member to the next, as the one that binds comes first. Outside metals each face has its own zero, its vacuum level, so a change of binding energy between faces includes that of their potentials, and spectra wouldn't show it as it stands. Members can differ in their site and coverage, and their own records have the known errors."], "members": [{"member": "bare Ru(0001)", "note": "4f7/2 of Hf in C13H17HfO, bonded to O and 10 C, and to 2 Ru of the surface; its sort is unchecked against measurements", "r²SCAN": 15.78, "RPBE": 15.65, "PBEsol": 15.57}, {"member": "Ru(0001), with a quarter layer of O in hcp hollows (2×2)", "note": "4f7/2 of Hf in C13H17HfO, bonded to O and 10 C, and to O of the surface; its sort is unchecked against measurements", "r²SCAN": 16.11, "RPBE": 15.96, "PBEsol": 15.79}], "agreement": {"margin": 0.1, "all methods": {"on_each_member's_sign": {"agree": 2, "disagree": 0}, "on_each_pair's_order": {"agree": 1, "disagree": 0}}, "RPBE against r²SCAN": {"on_each_member's_sign": {"agree": 2, "disagree": 0}, "on_each_pair's_order": {"agree": 1, "disagree": 0}, "mean_difference": -0.14, "mean_absolute_difference_as_percent_of_the_mean_size": 0.9, "mean_absolute_difference_in_changes_between_members_as_percent_of_their_mean_size": 6.1}, "PBEsol against r²SCAN": {"on_each_member's_sign": {"agree": 2, "disagree": 0}, "on_each_pair's_order": {"agree": 1, "disagree": 0}, "mean_difference": -0.265, "mean_absolute_difference_as_percent_of_the_mean_size": 1.7, "mean_absolute_difference_in_changes_between_members_as_percent_of_their_mean_size": 33.3}}}, {"quantity": "shift from free Hf(MeCp)2Me(OMe)'s Hf bonded to O and 11 C, in eV", "methods_and_checks": ["Plane-wave PAW DFT in VASP 6.6.1, as the difference of total energies with and without a core hole, corrected on a surface for the hole's periodic images. Each functional takes the same structure, which r²SCAN+rVV10 in our DFT code relaxed, mostly from a learned potential's proposal. Each element's binding energies are tied to one measured line, so the functionals' agreement on their size shows little, and it's their changes between members that test them. The runs have a frozen core, and on our test molecules r²SCAN's 2p shifts of Al, Si, P and S were on average 6 to 7% larger than all-electron PySCF's, by up to 0.6 eV, and some metals' were off by as large a share or more. A small shift whose initial- and final-state parts nearly cancel can be off by a larger one. A member with unlike atoms of an element gives the sort that its note names. Unless the quantity names an element, that atom can be of another element from one member to the next, as the one that binds comes first. Outside metals each face has its own zero, its vacuum level, so a change of binding energy between faces includes that of their potentials, and spectra wouldn't show it as it stands. Members can differ in their site and coverage, and their own records have the known errors."], "members": [{"member": "bare Ru(0001)", "note": "4f7/2 of Hf in C13H17HfO, bonded to O and 10 C, and to 2 Ru of the surface; counted from free Hf(MeCp)2Me(OMe)'s Hf bonded to O and 11 C; its sort is unchecked against measurements", "r²SCAN": -0.01, "RPBE": -0.1, "PBEsol": 0.13}, {"member": "Ru(0001), with a quarter layer of O in hcp hollows (2×2)", "note": "4f7/2 of Hf in C13H17HfO, bonded to O and 10 C, and to O of the surface; counted from free Hf(MeCp)2Me(OMe)'s Hf bonded to O and 11 C; its sort is unchecked against measurements", "r²SCAN": 0.49, "RPBE": 0.36, "PBEsol": 0.48}], "agreement": {"margin": 0.1, "all methods": {"on_each_member's_sign": {"agree": 1, "disagree": 0, "too_close_to_tell": 1}, "on_each_pair's_order": {"agree": 1, "disagree": 0}}, "RPBE against r²SCAN": {"on_each_member's_sign": {"agree": 1, "disagree": 0, "too_close_to_tell": 1}, "on_each_pair's_order": {"agree": 1, "disagree": 0}, "mean_difference": -0.11, "mean_absolute_difference_as_percent_of_the_mean_size": 44.0, "mean_absolute_difference_in_changes_between_members_as_percent_of_their_mean_size": 8.0}, "PBEsol against r²SCAN": {"on_each_member's_sign": {"agree": 1, "disagree": 0, "too_close_to_tell": 1}, "on_each_pair's_order": {"agree": 1, "disagree": 0}, "mean_difference": 0.065, "mean_absolute_difference_as_percent_of_the_mean_size": 30.0, "mean_absolute_difference_in_changes_between_members_as_percent_of_their_mean_size": 30.0}}}, {"quantity": "O 1s binding energy from the Fermi level, in eV", "methods_and_checks": ["Plane-wave PAW DFT in VASP 6.6.1, as the difference of total energies with and without a core hole, corrected on a surface for the hole's periodic images. Each functional takes the same structure, which r²SCAN+rVV10 in our DFT code relaxed, mostly from a learned potential's proposal. Each element's binding energies are tied to one measured line, so the functionals' agreement on their size shows little, and it's their changes between members that test them. The runs have a frozen core, and on our test molecules r²SCAN's 2p shifts of Al, Si, P and S were on average 6 to 7% larger than all-electron PySCF's, by up to 0.6 eV, and some metals' were off by as large a share or more. A small shift whose initial- and final-state parts nearly cancel can be off by a larger one. A member with unlike atoms of an element gives the sort that its note names. Unless the quantity names an element, that atom can be of another element from one member to the next, as the one that binds comes first. Outside metals each face has its own zero, its vacuum level, so a change of binding energy between faces includes that of their potentials, and spectra wouldn't show it as it stands. Members can differ in their site and coverage, and their own records have the known errors."], "members": [{"member": "bare Ru(0001)", "note": "1s of O in C13H17HfO, bonded to C and Hf, and to Ru of the surface; its sort is unchecked against measurements", "r²SCAN": 531.69, "RPBE": 531.65, "PBEsol": 531.8}, {"member": "Ru(0001), with a quarter layer of O in hcp hollows (2×2)", "note": "1s of O in C13H17HfO, bonded to C and Hf; its sort is unchecked against measurements", "r²SCAN": 530.95, "RPBE": 530.94, "PBEsol": 531.02}], "agreement": {"margin": 0.1, "all methods": {"on_each_member's_sign": {"agree": 2, "disagree": 0}, "on_each_pair's_order": {"agree": 1, "disagree": 0}}, "RPBE against r²SCAN": {"on_each_member's_sign": {"agree": 2, "disagree": 0}, "on_each_pair's_order": {"agree": 1, "disagree": 0}, "mean_difference": -0.025, "mean_absolute_difference_as_percent_of_the_mean_size": 0.0, "mean_absolute_difference_in_changes_between_members_as_percent_of_their_mean_size": 4.1}, "PBEsol against r²SCAN": {"on_each_member's_sign": {"agree": 2, "disagree": 0}, "on_each_pair's_order": {"agree": 1, "disagree": 0}, "mean_difference": 0.09, "mean_absolute_difference_as_percent_of_the_mean_size": 0.0, "mean_absolute_difference_in_changes_between_members_as_percent_of_their_mean_size": 5.4}}}, {"quantity": "shift from free Hf(MeCp)2Me(OMe)'s O bonded to C and Hf, in eV", "methods_and_checks": ["Plane-wave PAW DFT in VASP 6.6.1, as the difference of total energies with and without a core hole, corrected on a surface for the hole's periodic images. Each functional takes the same structure, which r²SCAN+rVV10 in our DFT code relaxed, mostly from a learned potential's proposal. Each element's binding energies are tied to one measured line, so the functionals' agreement on their size shows little, and it's their changes between members that test them. The runs have a frozen core, and on our test molecules r²SCAN's 2p shifts of Al, Si, P and S were on average 6 to 7% larger than all-electron PySCF's, by up to 0.6 eV, and some metals' were off by as large a share or more. A small shift whose initial- and final-state parts nearly cancel can be off by a larger one. A member with unlike atoms of an element gives the sort that its note names. Unless the quantity names an element, that atom can be of another element from one member to the next, as the one that binds comes first. Outside metals each face has its own zero, its vacuum level, so a change of binding energy between faces includes that of their potentials, and spectra wouldn't show it as it stands. Members can differ in their site and coverage, and their own records have the known errors."], "members": [{"member": "bare Ru(0001)", "note": "1s of O in C13H17HfO, bonded to C and Hf, and to Ru of the surface; counted from free Hf(MeCp)2Me(OMe)'s O bonded to C and Hf; its sort is unchecked against measurements", "r²SCAN": 0.3, "RPBE": 0.18, "PBEsol": 0.36}, {"member": "Ru(0001), with a quarter layer of O in hcp hollows (2×2)", "note": "1s of O in C13H17HfO, bonded to C and Hf; counted from free Hf(MeCp)2Me(OMe)'s O bonded to C and Hf; its sort is unchecked against measurements", "r²SCAN": -0.28, "RPBE": -0.38, "PBEsol": -0.29}], "agreement": {"margin": 0.1, "all methods": {"on_each_member's_sign": {"agree": 2, "disagree": 0}, "on_each_pair's_order": {"agree": 1, "disagree": 0}}, "RPBE against r²SCAN": {"on_each_member's_sign": {"agree": 2, "disagree": 0}, "on_each_pair's_order": {"agree": 1, "disagree": 0}, "mean_difference": -0.11, "mean_absolute_difference_as_percent_of_the_mean_size": 37.9, "mean_absolute_difference_in_changes_between_members_as_percent_of_their_mean_size": 3.4}, "PBEsol against r²SCAN": {"on_each_member's_sign": {"agree": 2, "disagree": 0}, "on_each_pair's_order": {"agree": 1, "disagree": 0}, "mean_difference": 0.025, "mean_absolute_difference_as_percent_of_the_mean_size": 12.1, "mean_absolute_difference_in_changes_between_members_as_percent_of_their_mean_size": 12.1}}}, {"quantity": "C 1s binding energy from the Fermi level, in eV", "methods_and_checks": ["Plane-wave PAW DFT in VASP 6.6.1, as the difference of total energies with and without a core hole, corrected on a surface for the hole's periodic images. Each functional takes the same structure, which r²SCAN+rVV10 in our DFT code relaxed, mostly from a learned potential's proposal. Each element's binding energies are tied to one measured line, so the functionals' agreement on their size shows little, and it's their changes between members that test them. The runs have a frozen core, and on our test molecules r²SCAN's 2p shifts of Al, Si, P and S were on average 6 to 7% larger than all-electron PySCF's, by up to 0.6 eV, and some metals' were off by as large a share or more. A small shift whose initial- and final-state parts nearly cancel can be off by a larger one. A member with unlike atoms of an element gives the sort that its note names. Unless the quantity names an element, that atom can be of another element from one member to the next, as the one that binds comes first. Outside metals each face has its own zero, its vacuum level, so a change of binding energy between faces includes that of their potentials, and spectra wouldn't show it as it stands. Members can differ in their site and coverage, and their own records have the known errors."], "members": [{"member": "bare Ru(0001)", "note": "1s of C in CH3, bonded to 3 H, and to 3 Ru of the surface; its sort is unchecked against measurements", "r²SCAN": 284.26, "RPBE": 284.31, "PBEsol": 284.37}, {"member": "Ru(0001), with a quarter layer of O in hcp hollows (2×2)", "note": "1s of C in CH3, bonded to 3 H, and to Ru of the surface; its sort is unchecked against measurements", "r²SCAN": 282.56, "RPBE": 282.67, "PBEsol": 282.69}], "agreement": {"margin": 0.1, "all methods": {"on_each_member's_sign": {"agree": 2, "disagree": 0}, "on_each_pair's_order": {"agree": 1, "disagree": 0}}, "RPBE against r²SCAN": {"on_each_member's_sign": {"agree": 2, "disagree": 0}, "on_each_pair's_order": {"agree": 1, "disagree": 0}, "mean_difference": 0.08, "mean_absolute_difference_as_percent_of_the_mean_size": 0.0, "mean_absolute_difference_in_changes_between_members_as_percent_of_their_mean_size": 3.5}, "PBEsol against r²SCAN": {"on_each_member's_sign": {"agree": 2, "disagree": 0}, "on_each_pair's_order": {"agree": 1, "disagree": 0}, "mean_difference": 0.12, "mean_absolute_difference_as_percent_of_the_mean_size": 0.0, "mean_absolute_difference_in_changes_between_members_as_percent_of_their_mean_size": 1.2}}}, {"quantity": "shift from free Hf(MeCp)2Me(OMe)'s C bonded to 3 H and Hf, in eV", "methods_and_checks": ["Plane-wave PAW DFT in VASP 6.6.1, as the difference of total energies with and without a core hole, corrected on a surface for the hole's periodic images. Each functional takes the same structure, which r²SCAN+rVV10 in our DFT code relaxed, mostly from a learned potential's proposal. Each element's binding energies are tied to one measured line, so the functionals' agreement on their size shows little, and it's their changes between members that test them. The runs have a frozen core, and on our test molecules r²SCAN's 2p shifts of Al, Si, P and S were on average 6 to 7% larger than all-electron PySCF's, by up to 0.6 eV, and some metals' were off by as large a share or more. A small shift whose initial- and final-state parts nearly cancel can be off by a larger one. A member with unlike atoms of an element gives the sort that its note names. Unless the quantity names an element, that atom can be of another element from one member to the next, as the one that binds comes first. Outside metals each face has its own zero, its vacuum level, so a change of binding energy between faces includes that of their potentials, and spectra wouldn't show it as it stands. Members can differ in their site and coverage, and their own records have the known errors."], "members": [{"member": "bare Ru(0001)", "note": "1s of C in CH3, bonded to 3 H, and to 3 Ru of the surface; counted from free Hf(MeCp)2Me(OMe)'s C bonded to 3 H and Hf; its sort is unchecked against measurements", "r²SCAN": 1.13, "RPBE": 1.02, "PBEsol": 1.23}, {"member": "Ru(0001), with a quarter layer of O in hcp hollows (2×2)", "note": "1s of C in CH3, bonded to 3 H, and to Ru of the surface; counted from free Hf(MeCp)2Me(OMe)'s C bonded to 3 H and Hf; its sort is unchecked against measurements", "r²SCAN": -0.4, "RPBE": -0.47, "PBEsol": -0.32}], "agreement": {"margin": 0.1, "all methods": {"on_each_member's_sign": {"agree": 2, "disagree": 0}, "on_each_pair's_order": {"agree": 1, "disagree": 0}}, "RPBE against r²SCAN": {"on_each_member's_sign": {"agree": 2, "disagree": 0}, "on_each_pair's_order": {"agree": 1, "disagree": 0}, "mean_difference": -0.09, "mean_absolute_difference_as_percent_of_the_mean_size": 11.8, "mean_absolute_difference_in_changes_between_members_as_percent_of_their_mean_size": 2.6}, "PBEsol against r²SCAN": {"on_each_member's_sign": {"agree": 2, "disagree": 0}, "on_each_pair's_order": {"agree": 1, "disagree": 0}, "mean_difference": 0.09, "mean_absolute_difference_as_percent_of_the_mean_size": 11.8, "mean_absolute_difference_in_changes_between_members_as_percent_of_their_mean_size": 1.3}}}, {"quantity": "shift from free Hf(MeCp)2Me(OMe)'s C bonded to H, 2 C and Hf, in eV", "methods_and_checks": ["Plane-wave PAW DFT in VASP 6.6.1, as the difference of total energies with and without a core hole, corrected on a surface for the hole's periodic images. Each functional takes the same structure, which r²SCAN+rVV10 in our DFT code relaxed, mostly from a learned potential's proposal. Each element's binding energies are tied to one measured line, so the functionals' agreement on their size shows little, and it's their changes between members that test them. The runs have a frozen core, and on our test molecules r²SCAN's 2p shifts of Al, Si, P and S were on average 6 to 7% larger than all-electron PySCF's, by up to 0.6 eV, and some metals' were off by as large a share or more. A small shift whose initial- and final-state parts nearly cancel can be off by a larger one. A member with unlike atoms of an element gives the sort that its note names. Unless the quantity names an element, that atom can be of another element from one member to the next, as the one that binds comes first. Outside metals each face has its own zero, its vacuum level, so a change of binding energy between faces includes that of their potentials, and spectra wouldn't show it as it stands. Members can differ in their site and coverage, and their own records have the known errors."], "members": [{"member": "bare Ru(0001)", "note": "1s of C in C13H17HfO, bonded to H, 2 C and Hf, and to Ru of the surface; counted from free Hf(MeCp)2Me(OMe)'s C bonded to H, 2 C and Hf (the mean of 4 such atoms, at 289.76 eV in r²SCAN, which lie from 289.61 to 289.86); its sort is unchecked against measurements", "r²SCAN": -0.24, "RPBE": -0.34, "PBEsol": -0.13}, {"member": "Ru(0001), with a quarter layer of O in hcp hollows (2×2)", "note": "1s of C in C13H17HfO, bonded to H, 2 C and Hf; counted from free Hf(MeCp)2Me(OMe)'s C bonded to H, 2 C and Hf (the mean of 8 such atoms, at 289.80 eV in r²SCAN, which lie from 289.61 to 289.94); its own record has a doubt; its sort is unchecked against measurements", "r²SCAN": 0.01, "RPBE": -0.1, "PBEsol": 0.0}], "agreement": {"margin": 0.1, "all methods": {"on_each_member's_sign": {"agree": 1, "disagree": 0, "too_close_to_tell": 1}, "on_each_pair's_order": {"agree": 1, "disagree": 0}}, "RPBE against r²SCAN": {"on_each_member's_sign": {"agree": 1, "disagree": 0, "too_close_to_tell": 1}, "on_each_pair's_order": {"agree": 1, "disagree": 0}, "mean_difference": -0.105, "mean_absolute_difference_as_percent_of_the_mean_size": 84.0, "mean_absolute_difference_in_changes_between_members_as_percent_of_their_mean_size": 4.0}, "PBEsol against r²SCAN": {"on_each_member's_sign": {"agree": 1, "disagree": 0, "too_close_to_tell": 1}, "on_each_pair's_order": {"agree": 1, "disagree": 0}, "mean_difference": 0.05, "mean_absolute_difference_as_percent_of_the_mean_size": 48.0, "mean_absolute_difference_in_changes_between_members_as_percent_of_their_mean_size": 48.0}}}, {"quantity": "shift from free Hf(MeCp)2Me(OMe)'s C bonded to 3 H and O, in eV", "methods_and_checks": ["Plane-wave PAW DFT in VASP 6.6.1, as the difference of total energies with and without a core hole, corrected on a surface for the hole's periodic images. Each functional takes the same structure, which r²SCAN+rVV10 in our DFT code relaxed, mostly from a learned potential's proposal. Each element's binding energies are tied to one measured line, so the functionals' agreement on their size shows little, and it's their changes between members that test them. The runs have a frozen core, and on our test molecules r²SCAN's 2p shifts of Al, Si, P and S were on average 6 to 7% larger than all-electron PySCF's, by up to 0.6 eV, and some metals' were off by as large a share or more. A small shift whose initial- and final-state parts nearly cancel can be off by a larger one. A member with unlike atoms of an element gives the sort that its note names. Unless the quantity names an element, that atom can be of another element from one member to the next, as the one that binds comes first. Outside metals each face has its own zero, its vacuum level, so a change of binding energy between faces includes that of their potentials, and spectra wouldn't show it as it stands. Members can differ in their site and coverage, and their own records have the known errors."], "members": [{"member": "bare Ru(0001)", "note": "1s of C in C13H17HfO, bonded to 3 H and O; counted from free Hf(MeCp)2Me(OMe)'s C bonded to 3 H and O; its sort is unchecked against measurements", "r²SCAN": -0.47, "RPBE": -0.63, "PBEsol": -0.49}, {"member": "Ru(0001), with a quarter layer of O in hcp hollows (2×2)", "note": "1s of C in C13H17HfO, bonded to 3 H and O; counted from free Hf(MeCp)2Me(OMe)'s C bonded to 3 H and O; its sort is unchecked against measurements", "r²SCAN": -0.52, "RPBE": -0.61, "PBEsol": -0.54}], "agreement": {"margin": 0.1, "all methods": {"on_each_member's_sign": {"agree": 2, "disagree": 0}, "on_each_pair's_order": {"agree": 0, "disagree": 0, "too_close_to_tell": 1}}, "RPBE against r²SCAN": {"on_each_member's_sign": {"agree": 2, "disagree": 0}, "on_each_pair's_order": {"agree": 0, "disagree": 0, "too_close_to_tell": 1}, "mean_difference": -0.125, "mean_absolute_difference_as_percent_of_the_mean_size": 25.3, "mean_absolute_difference_in_changes_between_members_as_percent_of_their_mean_size": null}, "PBEsol against r²SCAN": {"on_each_member's_sign": {"agree": 2, "disagree": 0}, "on_each_pair's_order": {"agree": 0, "disagree": 0, "too_close_to_tell": 1}, "mean_difference": -0.02, "mean_absolute_difference_as_percent_of_the_mean_size": 4.0, "mean_absolute_difference_in_changes_between_members_as_percent_of_their_mean_size": null}}}, {"quantity": "shift from free Hf(MeCp)2Me(OMe)'s C bonded to 3 C and Hf, in eV", "methods_and_checks": ["Plane-wave PAW DFT in VASP 6.6.1, as the difference of total energies with and without a core hole, corrected on a surface for the hole's periodic images. Each functional takes the same structure, which r²SCAN+rVV10 in our DFT code relaxed, mostly from a learned potential's proposal. Each element's binding energies are tied to one measured line, so the functionals' agreement on their size shows little, and it's their changes between members that test them. The runs have a frozen core, and on our test molecules r²SCAN's 2p shifts of Al, Si, P and S were on average 6 to 7% larger than all-electron PySCF's, by up to 0.6 eV, and some metals' were off by as large a share or more. A small shift whose initial- and final-state parts nearly cancel can be off by a larger one. A member with unlike atoms of an element gives the sort that its note names. Unless the quantity names an element, that atom can be of another element from one member to the next, as the one that binds comes first. Outside metals each face has its own zero, its vacuum level, so a change of binding energy between faces includes that of their potentials, and spectra wouldn't show it as it stands. Members can differ in their site and coverage, and their own records have the known errors."], "members": [{"member": "bare Ru(0001)", "note": "1s of C in C13H17HfO, bonded to 3 C and Hf; counted from free Hf(MeCp)2Me(OMe)'s C bonded to 3 C and Hf; its sort is unchecked against measurements", "r²SCAN": -0.21, "RPBE": -0.35, "PBEsol": -0.16}, {"member": "Ru(0001), with a quarter layer of O in hcp hollows (2×2)", "note": "1s of C in C13H17HfO, bonded to 3 C and Hf; counted from free Hf(MeCp)2Me(OMe)'s C bonded to 3 C and Hf; its sort is unchecked against measurements", "r²SCAN": -0.05, "RPBE": -0.16, "PBEsol": -0.05}], "agreement": {"margin": 0.1, "all methods": {"on_each_member's_sign": {"agree": 1, "disagree": 0, "too_close_to_tell": 1}, "on_each_pair's_order": {"agree": 1, "disagree": 0}}, "RPBE against r²SCAN": {"on_each_member's_sign": {"agree": 1, "disagree": 0, "too_close_to_tell": 1}, "on_each_pair's_order": {"agree": 1, "disagree": 0}, "mean_difference": -0.125, "mean_absolute_difference_as_percent_of_the_mean_size": 96.2, "mean_absolute_difference_in_changes_between_members_as_percent_of_their_mean_size": 18.7}, "PBEsol against r²SCAN": {"on_each_member's_sign": {"agree": 1, "disagree": 0, "too_close_to_tell": 1}, "on_each_pair's_order": {"agree": 1, "disagree": 0}, "mean_difference": 0.025, "mean_absolute_difference_as_percent_of_the_mean_size": 19.2, "mean_absolute_difference_in_changes_between_members_as_percent_of_their_mean_size": 31.2}}}, {"quantity": "shift from free Hf(MeCp)2Me(OMe)'s C bonded to 3 H and C, in eV", "methods_and_checks": ["Plane-wave PAW DFT in VASP 6.6.1, as the difference of total energies with and without a core hole, corrected on a surface for the hole's periodic images. Each functional takes the same structure, which r²SCAN+rVV10 in our DFT code relaxed, mostly from a learned potential's proposal. Each element's binding energies are tied to one measured line, so the functionals' agreement on their size shows little, and it's their changes between members that test them. The runs have a frozen core, and on our test molecules r²SCAN's 2p shifts of Al, Si, P and S were on average 6 to 7% larger than all-electron PySCF's, by up to 0.6 eV, and some metals' were off by as large a share or more. A small shift whose initial- and final-state parts nearly cancel can be off by a larger one. A member with unlike atoms of an element gives the sort that its note names. Unless the quantity names an element, that atom can be of another element from one member to the next, as the one that binds comes first. Outside metals each face has its own zero, its vacuum level, so a change of binding energy between faces includes that of their potentials, and spectra wouldn't show it as it stands. Members can differ in their site and coverage, and their own records have the known errors."], "members": [{"member": "bare Ru(0001)", "note": "1s of C in C13H17HfO, bonded to 3 H and C; the mean of 1 at -0.50 and 1 at -0.70 in r²SCAN; counted from free Hf(MeCp)2Me(OMe)'s C bonded to 3 H and C; its sort is unchecked against measurements", "r²SCAN": -0.6, "RPBE": -0.75, "PBEsol": -0.58}, {"member": "Ru(0001), with a quarter layer of O in hcp hollows (2×2)", "note": "1s of C in C13H17HfO, bonded to 3 H and C; the mean of 1 at -0.30 and 1 at -0.76 in r²SCAN; counted from free Hf(MeCp)2Me(OMe)'s C bonded to 3 H and C; its sort is unchecked against measurements", "r²SCAN": -0.53, "RPBE": -0.64, "PBEsol": -0.54}], "agreement": {"margin": 0.1, "all methods": {"on_each_member's_sign": {"agree": 2, "disagree": 0}, "on_each_pair's_order": {"agree": 0, "disagree": 0, "too_close_to_tell": 1}}, "RPBE against r²SCAN": {"on_each_member's_sign": {"agree": 2, "disagree": 0}, "on_each_pair's_order": {"agree": 0, "disagree": 0, "too_close_to_tell": 1}, "mean_difference": -0.13, "mean_absolute_difference_as_percent_of_the_mean_size": 23.0, "mean_absolute_difference_in_changes_between_members_as_percent_of_their_mean_size": null}, "PBEsol against r²SCAN": {"on_each_member's_sign": {"agree": 2, "disagree": 0}, "on_each_pair's_order": {"agree": 0, "disagree": 0, "too_close_to_tell": 1}, "mean_difference": 0.005, "mean_absolute_difference_as_percent_of_the_mean_size": 2.7, "mean_absolute_difference_in_changes_between_members_as_percent_of_their_mean_size": null}}}, {"quantity": "shift from the substrate's own line, of a surface atom that the species has changed, in eV", "methods_and_checks": ["Plane-wave PAW DFT in VASP 6.6.1, as the difference of total energies with and without a core hole, corrected on a surface for the hole's periodic images. Each functional takes the same structure, which r²SCAN+rVV10 in our DFT code relaxed, mostly from a learned potential's proposal. Each element's binding energies are tied to one measured line, so the functionals' agreement on their size shows little, and it's their changes between members that test them. The runs have a frozen core, and on our test molecules r²SCAN's 2p shifts of Al, Si, P and S were on average 6 to 7% larger than all-electron PySCF's, by up to 0.6 eV, and some metals' were off by as large a share or more. A small shift whose initial- and final-state parts nearly cancel can be off by a larger one. A member with unlike atoms of an element gives the sort that its note names. Unless the quantity names an element, that atom can be of another element from one member to the next, as the one that binds comes first. Outside metals each face has its own zero, its vacuum level, so a change of binding energy between faces includes that of their potentials, and spectra wouldn't show it as it stands. Members can differ in their site and coverage, and their own records have the known errors."], "members": [{"member": "bare Ru(0001)", "note": "3d5/2 of surface Ru bonded to 9 Ru, and to C of the species; its sort is unchecked against measurements", "r²SCAN": -0.29, "RPBE": -0.29, "PBEsol": -0.27}, {"member": "Ru(0001), with a quarter layer of O in hcp hollows (2×2)", "note": "3d5/2 of surface Ru bonded to 9 Ru, and to C of the species; its sort is unchecked against measurements", "r²SCAN": -0.35, "RPBE": -0.33, "PBEsol": -0.32}], "agreement": {"margin": 0.1, "all methods": {"on_each_member's_sign": {"agree": 2, "disagree": 0}, "on_each_pair's_order": {"agree": 0, "disagree": 0, "too_close_to_tell": 1}}, "RPBE against r²SCAN": {"on_each_member's_sign": {"agree": 2, "disagree": 0}, "on_each_pair's_order": {"agree": 0, "disagree": 0, "too_close_to_tell": 1}, "mean_difference": 0.01, "mean_absolute_difference_as_percent_of_the_mean_size": 3.1, "mean_absolute_difference_in_changes_between_members_as_percent_of_their_mean_size": null}, "PBEsol against r²SCAN": {"on_each_member's_sign": {"agree": 2, "disagree": 0}, "on_each_pair's_order": {"agree": 0, "disagree": 0, "too_close_to_tell": 1}, "mean_difference": 0.025, "mean_absolute_difference_as_percent_of_the_mean_size": 7.8, "mean_absolute_difference_in_changes_between_members_as_percent_of_their_mean_size": null}}}]}